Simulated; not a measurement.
{"material": "amorphous Si₀.₇Ca₀.₃O₁.₇ on GaAs", "family": "amorphous insulators on silicon, germanium and other cubic channels", "design": {"channel": "GaAs", "host": "Si", "guest": "Ca", "share": 0.3, "nitrogen": 0}, "what": "band alignment of amorphous Si₀.₇Ca₀.₃O₁.₇ and GaAs(001), as the mean of 10 stacks", "method": "A stack is periodic, with two abrupt interfaces on GaAs(001), and has no native oxide, interlayer, hydrogen or fixed charge. Both of the channel's faces end in Ga. The insulator has just enough extra anions to take the electrons of the faces' cut bonds. The insulator was melted and quenched between the faces by the learned potential PET-MAD, with every mass set to 25 u, under restraints that keep the channel whole, its back bonds free of anions, the anions apart and the film unpolarised. Then r²SCAN relaxed it for up to about eight steps at one k-point, with the channel's inner planes held, and lined up the two sides by the potentials at their atoms. The insulator's edges are medians over 6 cells of the glass alone, which PET-MAD quenched and r²SCAN relaxed. They are from PBE0 with 1/ε∞ of exact exchange, in one snapshot of PET-MAD's zero-point and 300 K vibrations. The channel's edges are HSE06's at r²SCAN's lattice, with the valence edge raised as spin–orbit coupling raises r²SCAN's. The code is our DFT code, but for the channel's lattice and spin–orbit shift and the glass's ε∞, which are VASP's. The optical permittivity is from r²SCAN in VASP.", "check_against_measurements": {"summary": "This method failed its check, against internal photoemission from one group on 12 channels and photoemission from seven groups on silicon. Between channels, a change in the insulator's conduction edge over the channel's valence edge was 0.68 eV off (root mean square), where 0.5 was allowed and predicting no change gives 0.70. A change of insulator was 0.69 eV off for electrons, against 0.64, and 0.87 for holes, against 0.92. Without silica, both were about twice as far off as predicting no change. Against internal photoemission, the conduction edges of insulators other than silica lay 0.5 eV too low on silicon, on average, and 0.5 eV too high on germanium. Barriers for holes were 0.7 eV too high on average, and Al₂O₃'s and HfO₂'s on silicon 0.9 to 2.3 eV too high. Nine of the alloy channels weren't compared, SiGe among them. The channel's gap, which the barrier for electrons subtracts, is unchecked, as are the density, the permittivity and the bonds.", "properties": {}}, "caveats": ["The potential feels no long-range field, and it sets where the ions near the interface end up, and so the interface's dipole. Melting eight pairs again in r²SCAN moved their mean barriers by up to 0.7 eV, and the standard errors leave that out.", "A stack has a gap if r²SCAN gives it over 0.3 eV at its one k-point. The others are averaged in, and the mean is unsound if they are the majority.", "By our own rule, a cell is partly crystallised if its cations' strongest Bragg peak is over half a perfect crystal's. Glassy ones have 0.15 to 0.4 of it, and some lie between.", "The hybrid's gaps of these glasses can miss those of real films by about 2 eV either way. Silica's is 9.9 eV against a measured 8.9 (Afanas'ev and Stesmans, 2000)."], "percent_of_stacks_with_a_gap": 100.0, "channel_gap_ev": 1.231, "values": {"electron_barrier_ev": 2.799, "hole_barrier_ev": 4.192, "insulator_gap_ev": 8.223, "density_g_cm3": 2.4, "optical_permittivity": 2.329}, "standard_errors_of_sampling": {"electron_barrier_ev": 0.264, "hole_barrier_ev": 0.243, "insulator_gap_ev": 0.123, "density_g_cm3": 0.019, "optical_permittivity": 0.013}, "standard_deviation_between_stacks_ev": 0.753, "with_the_glass_edges_from": {"r2scan": {"electron_barrier_ev": 1.71, "hole_barrier_ev": 1.915}, "hse06": {"electron_barrier_ev": 1.888, "hole_barrier_ev": 2.723}, "dielectric_dependent_pbe0_at_rest": {"electron_barrier_ev": 2.904, "hole_barrier_ev": 4.302}}, "partly_crystallised_but_counted_with_the_rest": {"stacks": "0 of 10", "cells_of_the_glass": "0 of 6"}, "definitions": "The barrier for holes is the channel's valence edge less the insulator's, and that for electrons is the insulator's conduction edge less the channel's. By our own rule, the glass's valence edge passes over one filled level for every 20 anions, which in oxides usually puts it 0.2 to 0.7 eV under the highest, and with nitrogen can put it further. Its conduction edge passes over up to as many empty levels that are spread over fewer than ten atoms.", "run_times": ["r²SCAN and HSE06 on the channel's crystal in our DFT code (8 atoms): 46 s on 16 vCPUs (Intel Xeon).", "melt, quench and vibrations of the glass with PET-MAD, 6 runs (116 atoms): 2,373 to 3,043 s each on 4 vCPUs (AMD EPYC).", "r²SCAN relaxation of the glass in our DFT code, 6 runs (116 atoms): 282 to 1,093 s each on 16 vCPUs (AMD EPYC, Intel Xeon).", "levels of the glass in our DFT code, once with HSE06 and twice with dielectric-dependent PBE0, 6 runs (116 atoms): 269 to 482 s each on 16 vCPUs (AMD EPYC, Intel Xeon).", "melt and quench of the insulator on the channel with PET-MAD, 10 runs (243 atoms): 839 to 1,523 s each on 16 vCPUs (AMD EPYC, Intel Xeon).", "r²SCAN relaxation of the stack in our DFT code, 10 runs (243 atoms): 170 to 645 s each on 16 vCPUs (AMD EPYC, Intel Xeon)."]}